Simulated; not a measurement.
{"formula": "ScMgB", "space_group": "P-3m1", "property": "electric field gradients and quadrupole couplings", "method": {"name": "r²SCAN", "program": "dft", "known_error": "In our tests on 74 crystals, 83 quadrupole couplings of various elements lay typically 10% from the measured ones, and within 25% four times in five, though small ones can be far off."}, "notes": ["The gradients are for atoms at rest. Vzz is the tensor's principal value of largest size. A coupling is the size of eQVzz/h, for the isotope's tabulated quadrupole moment Q (Stone, IAEA, INDC(NDS)-0833, 2021)."], "caution": "Some of these results are doubtful; see the notes after them.", "values": {"sites": {"Sc": {"Vzz_1e21_V_per_m2": 1.15, "asymmetry": 0.0, "isotope": "45Sc", "quadrupole_coupling_size_MHz": 6.1, "highest_NQR_line_MHz": 1.31}, "Mg": {"Vzz_1e21_V_per_m2": -0.74, "asymmetry": 0.0, "isotope": "25Mg", "quadrupole_coupling_size_MHz": 3.57, "highest_NQR_line_MHz": 1.07}, "B": {"Vzz_1e21_V_per_m2": 0.21, "asymmetry": 0.0, "Vzz_axis": "along c", "isotope": "11B", "quadrupole_coupling_size_MHz": 0.205, "highest_NQR_line_MHz": 0.102}}}, "structure": {"cell": {"a": 3.173, "c": 11.478}, "sites": [["Sc", "2c", 0, 0, 0.149], ["Mg", "2d", "1/3", "2/3", 0.3862], ["B", "2d", "1/3", "2/3", 0.0004]], "relaxed_in": "r²SCAN", "starting_structure": "a calculated one from the Alexandria database"}, "ground_state": {"method": "r²SCAN", "program": "dft", "energy_above_hull_meV_per_atom": 21, "magnetic_order": "none"}, "notes_on_the_results": {"notes": ["By Löwdin's projections, B's p orbital along the axis of Vzz holds 0.98 electrons, and the two across it 0.87 each on average. These counts move charge from anions to cations, so they compare only between sites with like neighbours, and to about 0.03 electron. In our tests an imbalance of under 0.2 electron followed the gradient poorly.", "At Sc and Mg, a coarser mesh of k-points may change the gradient by up to a quarter, or by 0.04 × 10²¹ V/m² where it is small."]}, "run_times": {"this_property": ["r²SCAN single point with electric field gradients (6 atoms, 4,725 k-points): 10 s on 16 vCPUs (AMD EPYC).", "r²SCAN single point with electric field gradients (6 atoms, 2,178 k-points): 20 s on 4 vCPUs (AMD EPYC).", "r²SCAN single point (6 atoms, 1,215 k-points): 12 s on 4 vCPUs (AMD EPYC).", "Together these used 4.8 vCPU-minutes."]}}